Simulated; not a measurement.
{"formula": "LaRh2", "space_group": "Fd-3m", "property": "surface energy and work function", "of": {"face": "(1 1 1)", "termination": "half a plane of Rh, with La at 0.55 Å beneath it as cut"}, "method": {"name": "r²SCAN on a slab", "program": "dft", "known_error": "In our r²SCAN tests, work functions were 0.2 eV too low on average and up to 0.7 (37 faces of 16 crystals), and five elements' mean surface energies within 21% of measurement; compounds' are untested."}, "notes": ["The surface stress is rough: in our test on one face of a metal, it went from 0.8 to 1.9 N/m with the mesh and the thickness.", "The cut leaves half of one plane on each side, and a face that ends in a whole plane can have very different values.", "The cut breaks 35.5 La–Rh (3.17 Å), 11.8 La–La (3.31 Å) and 11.8 Rh–Rh (2.71 Å) bonds per nm², for the two new faces together.", "The slab is bare and stoichiometric. A learned potential (PET-OMat) chose its cut and starting positions, from which r²SCAN relaxed it. A reconstruction may have been missed, and no other thickness was tried."], "structure": {"origin_choice": 2, "cell": {"a": 7.651}, "sites": [["La", "8a", 0.125, 0.125, 0.125], ["Rh", "16d", 0.5, 0.5, 0.5]], "relaxed_in": "r²SCAN", "starting_structure": "a measured one from the Crystallography Open Database", "slab": {"atoms": 48, "thickness_A": 17.7, "surface_cell": {"a": 5.41, "b": 9.37, "gamma": 90.0}}}, "values": {"surface_energy_J_per_m2": 1.56, "work_function_eV": 2.69, "tensile_surface_stress_averaged_over_directions_N_per_m": 2.7, "outer_atoms_move_out_from_slab_middle_A": {"Rh": -0.09}}, "ground_state": {"method": "r²SCAN", "program": "dft", "energy_above_hull_meV_per_atom": 0, "magnetic_order": "none"}, "notes_on_the_results": {"notes": ["Another cut of this face gives 1.61 J/m², as the mean of its two sides."]}, "run_times": {"this_property": ["The learned potential PET-OMat, first guess at the structure, which DFT may not use (6 atoms): 7 s on 4 vCPUs (Intel Xeon).", "The learned potential PET-OMat, screening and relaxations of candidate slabs, 3 runs (at most 112 atoms): from 64 s (1 face) to 3.7 min (7 faces) on 16 vCPUs (AMD EPYC), summing to 6.3 min.", "r²SCAN relaxation in a fixed cell, 8 runs (cell with vacuum): from 49 s (24 atoms, 49 k-points, 5 steps) to 3.8 min (48 atoms, 28 k-points, 8 steps) on 16 vCPUs, summing to 15 min.", "r²SCAN single point, 11 runs: from 37 s (24 atoms, 100 k-points, cell with vacuum) to 99 s (48 atoms, 60 k-points, cell with vacuum) on 16 vCPUs (Intel Xeon), summing to 13 min.", "r²SCAN single point, 3 runs (6 atoms): from 42 s (1,500 k-points) to 56 s (1,920 k-points) on 4 vCPUs (Intel Xeon), summing to 2.4 min.", "Together these used 9.4 vCPU-hours.", "These runs were for 8 cuts of its faces together."]}}